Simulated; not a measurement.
{"formula": "C2H8Cl5Hg2N", "space_group": "P2_1/c", "property": "spin–orbit splittings at the band edges", "method": {"name": "r²SCAN with spin–orbit coupling", "program": "dft", "known_error": "In our tests on 11 semiconductors with no atom heavier than tellurium, r²SCAN's split-off energies were typically 5% under the measured ones (in Carrier and Wei, arXiv:cond-mat/0403409), while its gaps are usually too narrow, and its spin splittings have had only one test against measurement (Sakano et al., arXiv:1205.3005)."}, "notes": ["The bands, and so the gap, were made self-consistent with spin–orbit coupling, with no atom moved.", "The crystal has an inversion, which with time reversal keeps every level twofold, so no band's spins are split.", "Coordinates of k are in the reciprocal axes of the conventional cell.", "The remaining notes are on the crystal's structure and ground state.", "The gap in r²SCAN+rVV10 is typically 20 to 30% too narrow, by our tests."], "structure": {"cell": {"a": 10.381, "b": 6.867, "c": 16.427, "beta": 112.01}, "sites": [["N", "4e", 0.0984, 0.1863, 0.1535], ["H", "4e", -0.0074, 0.5508, 0.6803], ["H", "4e", 0.0377, 0.1819, 0.5293], ["H", "4e", 0.0795, 0.6007, 0.6073], ["H", "4e", 0.0438, 0.2144, 0.6747], ["H", "4e", 0.079, 0.537, 0.4295], ["H", "4e", 0.1925, 0.1746, 0.0606], ["H", "4e", 0.1964, 0.0921, 0.6091], ["H", "4e", 0.1898, 0.1556, 0.2055], ["Hg", "4e", 0.3347, 0.6158, 0.9068], ["Hg", "4e", 0.496, 0.1026, 0.8545], ["C", "4e", 0.0166, 0.0041, 0.1257], ["C", "4e", 0.1339, 0.2213, 0.5828], ["Cl", "4e", 0.1115, 0.4641, 0.8551], ["Cl", "4e", 0.2782, 0.7261, 0.5571], ["Cl", "4e", 0.2686, 0.5414, 0.2966], ["Cl", "4e", 0.4049, 0.0478, 0.269], ["Cl", "4e", 0.4351, 0.2452, 0.5199]], "relaxed_in": "r²SCAN+rVV10", "starting_structure": "a calculated one from the Materials Project"}, "values": {"r²SCAN_gap_without_the_coupling_eV": 2.96, "r²SCAN_gap_with_the_coupling_eV": 2.93, "valence_top_at": "near k = (0, 0.17, 0)", "conduction_bottom_at": "Γ", "valence_spin_splitting_meV": 0, "valence_spin_splitting_coefficient_α_eV_Å": 0, "conduction_spin_splitting_meV": 0, "conduction_spin_splitting_coefficient_α_eV_Å": 0}, "ground_state": {"method": "r²SCAN+rVV10", "program": "dft", "energy_above_hull_meV_per_atom": 42, "magnetic_order": "none"}, "notes_on_the_results": {"notes": ["Without the coupling, neither edge is a threefold level that lies clear of the other bands, so no split-off energy is given."]}, "run_times": {"this_property": ["r²SCAN single point, 2 runs (72 atoms): 10 s (12 k-points) and 19 s (36 k-points) on 16 vCPUs (AMD EPYC).", "r²SCAN single point with band energies, 2 runs (72 atoms, 12 k-points): 18 s (bands at 15 k-points) and 42 s (bands at 55 k-points) on 16 vCPUs (AMD EPYC).", "r²SCAN+SOC single point with band energies (72 atoms, 12 k-points, with a search for the band edges over many further k-points): 54 s on 16 vCPUs (AMD EPYC).", "Together these used 38 vCPU-minutes."]}}